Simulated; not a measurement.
{"formula": "GdZnPO", "space_group": "R-3m", "property": "band gap", "method": {"name": "HSE06, without phonons or spin–orbit coupling", "program": "dft", "known_error": "In our tests on 150 semiconductors to which it gave 1 to 4 eV, HSE06 missed the measured gap by 0.3 eV on average, and was up to about 1 eV too narrow in ionic ones."}, "notes": ["Whether the gap is direct is judged in the zone of the magnetic cell, which is twice as large as the crystal's primitive cell and folds its bands.", "HSE06 with spin–orbit coupling isn't set up here for magnets.", "The remaining notes are on the crystal's structure and ground state.", "r²SCAN can choose the wrong magnetic order, or give one to a crystal that really has none."], "caution": "The crystal's structure or ground state is in some doubt; see the notes after the results.", "structure": {"cell": {"a": 3.91, "c": 30.517}, "sites": [["Gd", "6c", 0, 0, 0.1196], ["Zn", "6c", 0, 0, 0.3037], ["P", "6c", 0, 0, 0.387], ["O", "6c", 0, 0, 0.1946]], "relaxed_in": "r²SCAN", "starting_structure": "a calculated one from the Materials Project"}, "values": {"band_gap_eV": 2.05, "gap_type": "indirect, but nearly direct", "least_direct_gap_eV": 2.07, "band_gap_with_spin_orbit_eV": null}, "ground_state": {"method": "r²SCAN", "program": "dft", "energy_above_hull_meV_per_atom": 0, "band_gap_eV": 1.35, "magnetic_order": "antiferromagnetic"}, "notes_on_the_results": {"notes": ["The remaining notes are on the crystal's structure and ground state.", "Learned potentials relaxed some other structures of this formula and put them higher, and DFT didn't calculate them, so one may still be lower."]}, "run_times": {"this_property": ["HSE06 single point with band energies (16 atoms, 36 k-points, bands at 4 k-points, spin-polarised): 47 s on 16 vCPUs (AMD EPYC)."]}}